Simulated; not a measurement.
{"title": "A matched pair for the selective deposition of Ru: RuO₄, with EtSH as the inhibitor, on TiN(100) and on Si₃N₄", "precursor": "RuO₄ [ruthenium tetroxide]", "inhibitor": "EtSH [ethanethiol]", "co-reactant": "H₂ [hydrogen]", "series": ["Selective deposition: RuO₄ [ruthenium tetroxide], after each inhibitor, on two surfaces. The first is bare TiN(100), and the second is amorphous Si₃N₄ with 4.3 NH₂ and 4.3 NH per nm²"], "method": "Plane-wave PAW DFT, on periodic slabs. Learned potentials quenched any glass and proposed the poses and paths, and r²SCAN+rVV10 refined the lowest, so it gives the structures, bond lengths and charges. The other functionals' energies are single points on those structures, with hybrids only where the slab has a gap. A lower pose or path may exist, and only a few sorts of first reaction were searched. On a layer those were up to three sorts at what is left of the surface, and one attack on the inhibitor.", "known_errors": "Such calculations failed our test of whether they predict a measured selectivity. A kinetic rule, which we fixed beforehand, turned their energies into a call of growth on one surface, on the other, or with no selectivity. It was right for 22 of 50 published cases (44%), where always saying “no selectivity” is right for 25. Of the 25 selective cases it got 6 and had 3 backwards, and it called 9 of the other 25 selective. Where all the functionals agreed it was right for 19 of 38. On 24 further cases it got 11, as does that same guess. This tests the slabs, the energies and that rule together, and says nothing of any one energy's accuracy. The simpler comparisons of rates that are given here weren't tested themselves, and neither they nor the methods' agreement should be read as a forecast of whether or where a film grows. Each surface is one small, ideal patch, which is taken to stay as it is. A rate is that of the most reactive site that was found, however scarce, so a face with few such sites can seem as reactive as one with many. Steps, grain boundaries, dirt, later reactions, the precursor's decomposition in the gas and the growth of nuclei are left out, so a ratio of first steps' rates isn't a film's selectivity. This method's transition states missed our check against measurements: r²SCAN+rVV10 put 18 of 19, mostly of small molecules on silicon and metals, lower against the gas than experiments do, and was off by 0.38 eV on average (76% of their mean size, or 3.7 decades in a rate at 250 °C), and rev-vdW-DF2 by 0.30 eV (59%). A second check judged r²SCAN+rVV10's mean errors by pass marks that we fixed beforehand. Its measurements are mostly of small molecules, and its desorptions mostly of weakly bound ones, near 200 K. The 55 free-energy barriers to desorption from metals were 22% off, mostly too high, which passes, but is no better than guessing one value for all (rev-vdW-DF2 was 30% off, mostly too low, and misses). Without Au and Ag r²SCAN+rVV10's error is 32%, which would miss. The 31 on bare oxides and graphite were 18% off, which passes (rev-vdW-DF2 was 29% off, and misses). The 20 prefactors of desorption were 1.5 decades off, mostly too high, which only just passes, but is no better than guessing one value for all. The 16 free-energy barriers to a first reaction on metals were 26% off, mostly too low, which misses (rev-vdW-DF2 was 26% off, mostly too low, and misses). The 14 free-energy barriers to a layer's decomposition on metals were 51% off, mostly too high, which misses, and is no better than guessing one value for all (rev-vdW-DF2 was 50% off, and misses). The worst was four times too high, in a perfect layer that left its fragments no free site, and 3 more layers gave no value. The 10 chances that a precursor reacts at a collision were 4.2 decades off, too high in 8, which misses, and is no better than guessing one value for all (rev-vdW-DF2 was 4.0 decades off, too high in 8, and misses). About half of those references are our estimates from the dose that saturates a face, whereas the calculation is for its best site. The 12 chances that H₂ or CH₄ reacts at a collision with a metal were 1.6 decades off, too high in 12, which passes (rev-vdW-DF2 was 1.0 decades off, too high in 10, and passes). The 43 full layers' densities were 27% off, which misses. On metals the outcome was right for 42 of 43 molecules that react on heating, and 18 of 27 that leave whole, which misses. Another 5 of its slowest cases hadn't ended. No rate was checked for a precursor of Mo, Ru or Hf, on a native oxide, or for any precursor on a layer. The Si₃N₄ slab isn't in its lowest form. The values here count from the slab as it was prepared, unless they say otherwise.", "definitions": "Energies are electronic ones, in eV, with no zero-point term. A binding energy, a top and a reaction energy count from the surface and the molecule apart, and are negative where they lie lower. A reaction's top is its highest saddle, or what stands in for one, and its products may lie higher still. Its barrier is that top above the whole molecule's bound state, as it's given. No barrier was searched between that state and the gas or a path's start, so the desorption barrier is taken as the binding's size. A reaction's values are those of the site where its path was followed, and its product may lie lower at another. A table of the fastest reaction's rates takes each method's own fastest at each temperature. But on a layer each reaction's way in from the gas was followed too, and gives the top where it's the harder step. A layer's loss counts from the intact layer, with any co-reactant apart. It's that of one of the better-held molecules, so a weaker one may go sooner, and the last ones later. A method that has no value for it is given r²SCAN+rVV10's in the fates. Those and the uptakes are a freshly dosed layer's, before any co-reactant. A star marks what is bound to the surface, and ·H a molecule or ligand that has taken up a hydrogen.", "rates": {"about": "Rates are by transition-state theory, from each named method's energies on r²SCAN+rVV10's structures, with a value for each temperature. The spread is the range of the methods' logarithms. rev-vdW-DF2 and optB88-vdW are close kin, so their agreement shows little. Gases are ideal, with their translation, rigid rotation, symmetry number and spin. Calculated vibrations are r²SCAN+rVV10's harmonic ones, of the whole molecule and of the surface's light atoms that it engages. A small imaginary one counts as real, and any under 50 cm⁻¹ is raised to that. Vibrations from the clean face are r²SCAN+rVV10's harmonic ones for the same sort of state without the inhibitor, so they leave out any entropy that crowding takes. Estimated vibrations come from a rule of ours, which turns a gas's rigid motions into soft vibrations and is fitted to calculated ones, so their prefactors are only typical ones. On 919 calculated states, most of them outside that fit, it misses the free energy's thermal part by 12% on average (about 13-fold in a rate at 280 °C), and by far more with bulky ligands, so it's shifted to match a like calculated state where there is one. Every site is taken to cover 0.2 nm², to match the calculated one, to ignore its neighbours and to trap each molecule that strikes it while it's empty. Desorption follows from that by detailed balance. “At once” marks a constant over kT/h, about 10¹³ s⁻¹, where this theory fails and no spread is given. A reaction's rate is how fast an unreacted site is converted for good, if that were its only reaction. A product can fall back until its by-product leaves, or until a further step uses it up, which is assumed to take a second. Only the time that a site spends unreacted is counted, so a rate can exceed that step's. A layer's group that leaves as a molecule counts as lost only once it's in the gas. An H atom that splits off an arriving molecule on a metal is assumed not to return. The rate includes the wait for a molecule, so it can't exceed the collisions, and methods that all reach that limit may still differ on the barrier. Tunnelling, other conformers and a weakly bound molecule's free gliding are left out, so the spread isn't the whole error. These are single steps on an ideal face, and not rates of growth.", "celsius": [150, 250, 350], "pressures_Pa": {"precursor": 10, "inhibitor": 100, "co-reactant": 100}}, "surfaces": {"TiN(100)": {"is": "bare TiN(100)", "work_function_eV": {"r²SCAN+rVV10": 2.79}}, "Si₃N₄": {"is": "amorphous Si₃N₄ with 4.3 NH₂ and 4.3 NH per nm²", "note": "This is one patch of 1.2 nm² of one glass, whose sites differ from each other and from other patches'. Its top has tetrahedra that share an edge, which may be unusually reactive.", "slab's_band_edges_from_the_vacuum_eV": {"r²SCAN+rVV10": {"highest_filled": -4.53, "lowest_empty": -0.76}, "HSE06-D3(BJ)": {"highest_filled": -5.15, "lowest_empty": -0.75}}}}, "precursor_on_the_clean_surfaces": {"TiN(100)": {"cell": "1.16 nm², 104 atoms before the gas, 3×3 k-points and 540 eV", "doubts": ["Some of these results are doubtful; see the notes after them."], "whole_molecule": {"held_by": "4 bonds between its O and the face's Ti and 1 bond between its Ru and the face's N", "shortest_distances_Å": {"its O to the face's Ti": 1.73, "its Ru to the face's N": 1.98}, "its_most_stretched_bond": "Ru–O, by 22%", "bader_charge_of_the_bound_molecule_e": -2.63, "binding_energy_eV": {"r²SCAN+rVV10": -8.75, "rev-vdW-DF2": -7.29, "optB88-vdW": -7.72, "spread": "1.46 eV (17%)"}, "vibrations": "calculated", "desorption": {"log10_rate_constant_per_second": {"r²SCAN+rVV10": [-85.8, -66.1, -52.7], "rev-vdW-DF2": [-68.4, -51.9, -40.8], "optB88-vdW": [-73.5, -56.1, -44.3], "spread": [17.4, 14.2, 11.9]}}}, "fastest_reaction_by_r²SCAN+rVV10_at_250_C": {"equation": "RuO₄ → RuO₂* + O* + O*, in which further bonds part too", "doubts": ["Some of these results are doubtful; see the notes after them."], "sort": "scission of its Ru–O bond", "lengths_at_its_top_Å": {"Ru–O, parting": 2.93}, "bader_charge_of_the_gas's_atoms_at_its_end_e": -3.13, "reaction_energy_eV": {"r²SCAN+rVV10": -7.85, "rev-vdW-DF2": -6.43, "optB88-vdW": -6.95, "spread": "1.42 eV (18%)"}, "vibrations": "calculated", "notes_on_the_results": {"doubts": ["By r²SCAN+rVV10 at 250 °C its product mostly falls back, so its rate rests on the assumed further step, and would be higher if that is quicker.", "One of its bonds parts where no saddle was located, so its saddle is that of another stage.", "Bonds other than its own changed too, and the energies include that."]}}, "notes_on_the_results": {"doubts": ["The bound molecule has a bond far longer than in the gas (Ru–O, by 22%), so it's only loosely called whole."]}}, "Si₃N₄": {"cell": "1.16 nm², 105 atoms before the gas, 1×1 k-points and 540 eV", "doubts": ["Some of these results are doubtful; see the notes after them."], "whole_molecule": {"held_by": "2 bonds between its O and the face's Si and 2 bonds between its Ru and the face's N", "shortest_distances_Å": {"its O to the face's Si": 1.71, "its Ru to the face's N": 2.25}, "its_most_stretched_bond": "Ru–O, by 12%", "bader_charge_of_the_bound_molecule_e": -1.37, "binding_energy_eV": {"r²SCAN+rVV10": -1.02, "rev-vdW-DF2": -0.7, "optB88-vdW": -0.89, "HSE06-D3(BJ)": -0.78, "spread": "0.32 eV (31%)"}, "vibrations": "calculated", "desorption": {"log10_rate_constant_per_second": {"r²SCAN+rVV10": [6.9, 9.0, 10.4], "rev-vdW-DF2": [10.8, 12.2, 13.1], "optB88-vdW": [8.5, 10.3, 11.5], "HSE06-D3(BJ)": [9.8, 11.4, 12.4], "spread": [3.9, 3.2, 2.7]}}}, "fastest_reaction_by_r²SCAN+rVV10_at_250_C": {"equation": "RuO₄ → RuO₄*, with new covalent bonds", "doubts": ["Some of these results are doubtful; see the notes after them."], "sort": "a reaction in which the face's Si–N bond parts", "lengths_at_its_top_Å": {"Si–N, parting": 2.58, "O–N, forming": 2.94, "O–Si, forming": 3.66}, "bader_charge_of_the_gas's_atoms_at_its_end_e": -1.26, "reaction_energy_eV": {"r²SCAN+rVV10": -1.44, "rev-vdW-DF2": -0.91, "optB88-vdW": -1.12, "HSE06-D3(BJ)": -1.99, "spread": "1.08 eV (75%)"}, "vibrations": "calculated and estimated", "notes_on_the_results": {"doubts": ["Its top has no imaginary vibration among the atoms that were moved, so it's very flat, or needs more of the face to move.", "Its reaction energy is that of a lower form of the product, to which no way was calculated."]}}, "other_reactions": [{"equation": "N–H* + RuO₄ → N–RuO₃(OH)*", "doubts": ["Some of these results are doubtful; see the notes after them."], "r²SCAN+rVV10": {"reaction_energy_eV": -0.33}, "notes_on_the_results": {"doubts": ["At 250 °C its product mostly falls back.", "The total spin changes on its way, and that crossing wasn't calculated.", "A path with a saddle 0.94 eV lower was passed over, for its poorer product or its other stages."]}}], "notes_on_the_results": {"doubts": ["In r²SCAN+rVV10 both the bound molecule and the face have gained spin, so an electron has probably moved between them, and the binding includes that.", "D3's coefficients for Ru switch near these structures, by a step of about 0.11 eV for each such atom, so HSE06-D3(BJ)'s values are less sure.", "The program warned of the electronic state or energy of the bound molecule (changed order)."]}}}, "inhibitor_on_the_clean_surfaces": {"TiN(100)": {"cell": "1.16 nm², 104 atoms before the gas, 3×3 k-points and 510 eV", "whole_molecule": {"held_by": "1 bond between its S and the face's Ti", "shortest_distances_Å": {"its S to the face's Ti": 2.68}, "bader_charge_of_the_bound_molecule_e": -0.02, "binding_energy_eV": {"r²SCAN+rVV10": -0.85, "rev-vdW-DF2": -0.76, "optB88-vdW": -0.85, "spread": "0.09 eV (11%)"}, "vibrations": "calculated", "desorption": {"log10_prefactor_per_second_at_250_C": 16.4, "log10_rate_constant_per_second": {"r²SCAN+rVV10": [7.5, 9.3, 10.4], "rev-vdW-DF2": [8.7, 10.2, 11.2], "optB88-vdW": [7.6, 9.3, 10.4], "spread": [1.2, 0.9, 0.8]}}}, "fastest_reaction_by_r²SCAN+rVV10_at_250_C": {"equation": "EtSH → SEt* + H*, by S–H scission, with the H going to the face's N", "doubts": ["Some of these results are doubtful; see the notes after them."], "sort": "scission of its S–H bond at the face's N", "lengths_at_its_top_Å": {"S–H, parting": 1.55, "H–N, forming": 1.44}, "bader_charge_of_the_gas's_atoms_at_its_end_e": -0.25, "vibrations": "calculated and estimated", "log10_prefactor_per_second_at_250_C": 13.0, "notes_on_the_results": {"doubts": ["By r²SCAN+rVV10 at 250 °C its H could return within a second, so its rate holds only if that H is carried off."]}}, "other_reactions": [{"equation": "EtSH → SEt* + H*, by S–H scission, on the face's metal atoms"}, {"equation": "EtSH → SH* + C₂H₅*", "notes_on_the_results": {"doubts": ["A path with a saddle 0.23 eV lower was passed over, for its poorer product or its other stages."]}}]}, "Si₃N₄": {"cell": "1.16 nm², 105 atoms before the gas, 1×1 k-points and 510 eV", "whole_molecule": {"held_by": "1 hydrogen bond between its H and the face's N and 1 hydrogen bond between its S and the face's H", "shortest_distances_Å": {"its H to the face's N": 2.01, "its S to the face's H": 2.49}, "bader_charge_of_the_bound_molecule_e": -0.04, "binding_energy_eV": {"r²SCAN+rVV10": -0.67, "rev-vdW-DF2": -0.62, "optB88-vdW": -0.74, "HSE06-D3(BJ)": -0.76, "ωB97M-V": -0.64, "spread": "0.14 eV (21%)"}, "vibrations": "calculated", "desorption": {"log10_prefactor_per_second_at_250_C": 16.5, "log10_rate_constant_per_second": {"r²SCAN+rVV10": [9.7, 11.1, 11.9], "rev-vdW-DF2": [10.3, 11.5, 12.3], "optB88-vdW": [8.9, 10.3, 11.3], "HSE06-D3(BJ)": [8.6, 10.1, 11.2], "ωB97M-V": [10.0, 11.3, 12.1], "spread": [1.7, 1.4, 1.1]}}}, "fastest_reaction_by_r²SCAN+rVV10_at_250_C": {"equation": "NH₂* + EtSH → SEt* + NH₃", "sort": "condensation of its S–H with the face's N–H group", "lengths_at_its_top_Å": {"S–H, parting": 2.35, "H–N, forming": 1.03, "Si–S, forming": 2.82}, "desorption_barrier_of_the_by_product_eV": {"r²SCAN+rVV10": 0.52, "rev-vdW-DF2": 0.49, "optB88-vdW": 0.54, "HSE06-D3(BJ)": 0.54, "ωB97M-V": 0.52, "spread": "0.05 eV (10%)"}, "vibrations": "calculated", "log10_prefactor_per_second_at_250_C": 11.8}, "other_reactions": [{"equation": "EtSH → SEt* + H*, by S–H scission, opening one of the face's Si–N bonds", "notes_on_the_results": {"doubts": ["At 250 °C its product mostly falls back."]}}]}}, "inhibitor_layers": {"TiN(100)": {"doubts": ["Some of these results are doubtful; see the notes after them."], "bonds_to_the_face": {"S–Ti": {"for_each_molecule": 1.3, "mean_Å": 2.5}}, "share_of_the_face_hidden_from_above": 0.93, "widest_opening_from_above_Å": 1.2, "widest_opening_with_one_missing_Å": 2.4, "energy_of_adding_the_first_eV": {"r²SCAN+rVV10": -1.4, "rev-vdW-DF2": -1.21, "optB88-vdW": -1.32, "spread": "0.19 eV (14%)"}, "loss_by_heat": {"equation": "2 C₂H₅S* → C₄H₁₀S* + S*", "doubts": ["Some of these results are doubtful; see the notes after them."], "reaction_energy_eV": {"r²SCAN+rVV10": 0.15, "rev-vdW-DF2": 0.21, "optB88-vdW": 0.15, "spread": "0.06 eV (40%)"}, "vibrations": "calculated and estimated", "log10_rate_of_crossing_its_top_per_molecule_per_second": {"r²SCAN+rVV10": [-4.5, -1.1, 1.2], "rev-vdW-DF2": [-3.7, -0.5, 1.7], "optB88-vdW": [-2.7, 0.3, 2.4], "spread": [1.8, 1.4, 1.2]}, "notes_on_the_results": {"doubts": ["Bonds other than its own changed too, and the energies include that.", "In 2 C₂H₅S* → C₄H₁₀S* + S* nothing was followed to the gas. Its products lie where the path ended, which may be far above their lowest places. So the molecule may decompose nearly as fast as it crosses that top.", "The layer is crowded, in that its weakest molecule gains 0.3 eV less than a lone one in r²SCAN+rVV10. Any one molecule's loss can relieve that, so a fast loss may only thin the layer."]}}, "loss_by_H₂": {"equation": "C₂H₅S* + H₂ → EtSH + H*", "doubts": ["An estimate of a top's vibrations is raised by 0.07 eV at 500 K, which is the median excess of the calculated ones in like losses.", "Some of these results are doubtful; see the notes after them."], "reaction_energy_with_the_by_product_in_the_gas_eV": {"r²SCAN+rVV10": 1.62, "rev-vdW-DF2": 1.61, "optB88-vdW": 1.71, "spread": "0.10 eV (6%)"}, "vibrations": "calculated and estimated", "log10_rate_per_molecule_per_second": {"r²SCAN+rVV10": [-10.7, -7.1, -4.6], "rev-vdW-DF2": [-10.5, -7.0, -4.6], "optB88-vdW": [-11.7, -7.9]}, "notes_on_the_results": {"doubts": ["A constrained structure stands in for its transition state, so its rate is rough.", "The layer is crowded, in that its weakest molecule gains 0.3 eV less than a lone one in r²SCAN+rVV10. Any one molecule's loss can relieve that, so a fast loss may only thin the layer."]}}, "notes_on_the_results": {"doubts": ["The program warned of the cell with 10 molecules (density in vacuum)."]}}, "Si₃N₄": {"form": "a layer of C₂H₅S from EtSH, held by S–Si bonds, in place of some of the face's NH₂ (EtSH + NH₂* → C₂H₅S* + NH₃)", "molecules_in_the_cell": 4, "molecules_per_nm2": 3.4, "height_Å": 2.5, "bonds_to_the_face": {"S–Si": {"for_each_molecule": 1.0, "mean_Å": 2.16}}, "share_of_the_face_hidden_from_above": 0.76, "widest_opening_from_above_Å": 2.5, "widest_opening_with_one_missing_Å": 4.9, "face's_protons_left_in_the_cell": {"N–H": 7}, "energy_of_adding_the_first_eV": {"r²SCAN+rVV10": -0.31, "rev-vdW-DF2": -0.34, "optB88-vdW": -0.4, "HSE06-D3(BJ)": -0.48, "ωB97M-V": -0.33, "spread": "0.17 eV (55%)"}, "notes_on_the_results": {"doubts": ["By r²SCAN+rVV10 this form wouldn't be taken up in 100 s at 100 Pa and then stay for a second, between 100 and 300 °C, so the layer may not form."]}}}, "precursor_on_a_full_layer": {"TiN(100)": {"note": "These take the layer as given, though r²SCAN+rVV10 doesn't show it to stay at 350 °C.", "cell": "1.78 nm², with 232 atoms in the slab and its layer, 2×2 k-points and a cutoff of 540 eV", "doubts": ["Some of these results are doubtful; see the notes after them."], "not_searched": ["No further reaction was searched, since in the learned potential the precursor reacts freely with the face itself."], "whole_molecule": {"held_by": "the charge that it has traded with the surface, with no bond or hydrogen bond, going by distances", "shortest_distances_Å": {"its O to an inhibitor's H": 2.46}, "height_of_its_Ru_above_the_undisturbed_layer's_highest_heavy_atom_Å": 1.5, "bader_charge_of_the_bound_molecule_e": -0.45, "binding_energy_eV": {"r²SCAN+rVV10": -0.72, "rev-vdW-DF2": -0.57, "optB88-vdW": -0.74, "spread": "0.17 eV (24%)"}, "vibrations": "estimated", "desorption": {"log10_prefactor_per_second_at_250_C": 15.4, "log10_rate_constant_per_second": {"r²SCAN+rVV10": [8.1, 9.6, 10.5], "rev-vdW-DF2": [9.9, 11.0, 11.7], "optB88-vdW": [8.0, 9.4, 10.4], "spread": [1.9, 1.6, 1.3]}}}, "notes_on_the_results": {"doubts": ["The bound precursor is partly or wholly an ion, with no bond to the face or the layer. Such ions repel, so this binding holds only for about one to a cell, and doesn't show that they would fill the sites. No hybrid checked that transfer of charge, which semilocal functionals tend to overstate."]}}, "Si₃N₄": "It wasn't calculated, since this layer isn't shown to stay at any of these temperatures, by any of the methods."}, "precursor_on_a_layer_with_one_molecule_missing": {"TiN(100)": {"note": "These take the layer as given, though r²SCAN+rVV10 doesn't show it to stay at 350 °C.", "cell": "1.78 nm², with 224 atoms in the slab and its layer, 2×2 k-points and a cutoff of 540 eV", "not_searched": ["No further reaction was searched, since in the learned potential the precursor reacts freely with the face itself."], "whole_molecule": {"held_by": "bonding of its O to the face's Ti and bonding of its Ru to an inhibitor's S", "shortest_distances_Å": {"its O to the face's Ti": 1.72}, "height_of_its_Ru_above_the_undisturbed_layer's_highest_heavy_atom_Å": -1.9, "bader_charge_of_the_bound_molecule_e": -1.75, "binding_energy_eV": {"r²SCAN+rVV10": -6.78, "rev-vdW-DF2": -5.64, "optB88-vdW": -6.02, "spread": "1.14 eV (17%)"}, "vibrations": "estimated", "desorption": {"log10_prefactor_per_second_at_250_C": 17.8, "log10_rate_constant_per_second": {"r²SCAN+rVV10": [-62.7, -47.3, -36.9], "rev-vdW-DF2": [-49.1, -36.3, -27.6], "optB88-vdW": [-53.7, -40.0, -30.7], "spread": [13.6, 11.0, 9.3]}}}, "fastest_reaction_by_r²SCAN+rVV10_at_250_C": {"equation": "RuO₄ → RuO₃* + O*", "doubts": ["Some of these results are doubtful; see the notes after them."], "sort": "scission of its Ru–O bond", "lengths_at_its_top_Å": {"Ru–O, parting": 2.4}, "reaction_energy_eV": {"r²SCAN+rVV10": -5.9, "rev-vdW-DF2": -4.64, "optB88-vdW": -5.15, "spread": "1.26 eV (21%)"}, "vibrations": "from the clean face and estimated", "log10_prefactor_per_second_at_250_C": 13.2, "notes_on_the_results": {"doubts": ["By r²SCAN+rVV10 at 250 °C its product mostly falls back, so its rate rests on the assumed further step, and would be higher if that is quicker.", "The search moved inhibitors by up to 2.0 Å across the face, and the energies include that. No barrier to those moves was calculated, so the layer may block more than this shows.", "Other bonds changed too, or an inhibitor was pushed up, and the energies include that."]}}}, "Si₃N₄": "It wasn't calculated, since this layer isn't shown to stay at any of these temperatures, by any of the methods."}, "comparison": {"about": "These are calculated steps on ideal slabs, and no forecast of whether or where a film grows, even where the methods agree. A rule that we built on such steps called 22 of 50 published cases of selective deposition rightly (44%), where always saying “no selectivity” gets 25. What follows comes from the same states as the rates above. The precursor's uptake is how often an empty site gains it for at least a second. Where the bound molecule stays that long, every collision is assumed to count, less any that a calculated saddle before that state turns back. Otherwise it's the collisions times the chance of its likeliest reaction that leaves its central atom there. It has a range where a product can fall back or carry that atom off, or where the whole molecule, if it ignored its neighbours, would fill most sites but leaves within a second, as the further step that uses that state up takes a second or no time. Where r²SCAN+rVV10 has a by-product leave within that second, its calculated exit is the further step, and gives no range. By our own criterion the inhibitor stays where a lone molecule takes the layer's form within 100 s at 100 Pa, and then can't return to the gas within a second. A form that loses an H to a metal, or an acidic one to a bare metallic nitride's N or a metal's adsorbed O (whose hop to the metal is assumed), stays instead unless it's over 0.2 eV uphill in free energy, with that H adsorbed or gone as H₂ at 0.1 Pa, and always where we lack the H's energy. The layer is then taken to be complete, unless heat removes one of its molecules, or takes one over the top of a scission on a metal (other than a β hydrogen's), within a second, which may only thin it, and the precursor then has no rate. Nor has it where a form that wouldn't last crosses such a top, or loses one of two fragments other than H, sooner than it returns to the gas. Otherwise, where no form stays the surface is taken to be clean, though a few molecules may still break there, and where only another form does, whose layer wasn't calculated, the precursor has no rate. A layer is full by our own cut-off on what a further molecule gains, and a missing molecule's site is as it was before the inhibitor came. Further bonds, cross-links and reactions of a molecule's leftover ligands are left out, and only a few sorts of loss were searched. A form that has given off a by-product is assumed not to return, though on a hydroxylated oxide it might, by taking a neighbouring OH's proton.", "the_inhibitor's_fate": {"TiN(100)": {"r²SCAN+rVV10": ["stays", "stays", "thins or decomposes"], "rev-vdW-DF2": ["stays", "stays", "thins or decomposes"], "optB88-vdW": ["stays", "thins or decomposes", "thins or decomposes"]}, "Si₃N₄": {"r²SCAN+rVV10": ["reacts too slowly to stay", "reacts too slowly to stay", "reacts too slowly to stay"], "rev-vdW-DF2": ["reacts too slowly to stay", "reacts too slowly to stay", "reacts too slowly to stay"], "optB88-vdW": ["reacts too slowly to stay", "reacts too slowly to stay", "reacts too slowly to stay"], "HSE06-D3(BJ)": ["reacts too slowly to stay", "reacts too slowly to stay", "reacts too slowly to stay"], "ωB97M-V": ["reacts too slowly to stay", "reacts too slowly to stay", "reacts too slowly to stay"]}}, "log10_of_the_precursor's_uptake_on_TiN(100)_over_that_on_Si₃N₄": {"without the inhibitor": {"r²SCAN+rVV10": ["7.5 to 10.4", "6.9 to 9.2", "6.4 to 8.4"], "rev-vdW-DF2": [9.5, 9.0, "7.8 to 10.1"], "optB88-vdW": [7.9, 7.3, "6.7 to 8.4"], "spread": [2.5, 2.1, 1.7]}}, "at_250_C": {"the inhibitor": "By r²SCAN+rVV10, on TiN(100) the inhibitor stays, and on Si₃N₄ it reacts too slowly to stay. On TiN(100) the layer's form lasts only if the H that it loses is carried off. On TiN(100) heat breaks up a better-held molecule of the layer in very roughly 10^1 s (2 C₂H₅S* → C₄H₁₀S* + S*, +0.2 eV), though its fragments may rejoin. What that leaves can differ from the calculated gap. On TiN(100) one more molecule would still lower the free energy, by about 0.7 eV, so a real layer may be denser, and may block better. By optB88-vdW, on TiN(100) it thins or decomposes.", "without the inhibitor": "By r²SCAN+rVV10, on TiN(100) the precursor binds by 8.8 eV and stays, and is assumed to be taken up at every collision, which is an upper limit, as any barrier on its way in is left out. On TiN(100) its bound state already has a bond far longer than in the gas, and so is partly reacted. On Si₃N₄ the precursor is taken up by reacting (RuO₄ → RuO₄*, with new covalent bonds), at about 10^-5 s⁻¹, or at about 10^-3 s⁻¹ if the product of another path (N–H* + RuO₄ → N–RuO₃(OH)*), which can fall back, is used up at once. Its calculated uptake is at least tenfold faster on TiN(100) by all 3 methods."}}}